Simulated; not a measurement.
{"material": "amorphous Nb₅₁Ti₂₇La₂₂ oxide", "family": "optical oxide films and glasses", "design": {"base": "Nb", "second": "Ti", "second_percent": 27, "third": "La", "third_percent": 22, "fourth": null, "fourth_percent": 0}, "nominal_atomic_percent": {"La": 7.0, "Nb": 16.22, "O": 68.2, "Ti": 8.59}, "method": "One cell of this glass, which learned potentials quenched from the melt and DFT then relaxed. One cell's values scatter about the glass's. Springs kept the hot anions from pairing. So fast a quench leaves more disorder than a real glass has, and the composition may really crystallise or unmix. VASP then calculated the cells in r²SCAN+rVV10 at one k-point, without spin. A cell counts as relaxed if no force is over 0.15 eV/Å. A learned potential proposes how the ions follow a strain or a field, and directions in which it slides are pinned. That can leave one cell's modulus a fifth too high. The moduli are Voigt's averages, an upper bound. Neighbours are counted within 1.32 times the cation's usual distance to its three nearest anions, and their means are over the cations. The mean bond length averages each kind of bond's median. The formation energy is from the elements' crystals and molecules, whose runs had their own cutoff and k-meshes, with no correction. The electrons' responses are plain r²SCAN's. The spectrum is of independent electrons on a finer mesh, with the empty bands raised by HSE06's shift. Tauc's line is fitted where α is 30,000 to 200,000 per cm, and no gap is given where it ends well below the cells' lowest transitions. The index is at 633 nm, from ε∞ in a finite field, with that spectrum's dispersion.", "check_against_measurements": {"summary": "Against measurements on dense films and bulk glasses of oxides and oxynitrides, this method's mean error, and its root-mean-square error in a change, were: density 1% low and 5% (45 cases); Young's modulus 18% low and 21% (29 cases); index 1% high and 3% (34 cases); dielectric constant κ 3% low and 37% (76 cases); Tauc gap 13% low and 23% (31 cases, and 1 with no value). Over amorphous materials of all sorts, they were 1% high and 2% for 50 bond lengths, and 1% high and 13% for 53 coordination numbers. No formation energy or thermal conductivity was compared.", "properties": {"density": {"bar": "met", "least_change_taken_as_resolved": "12%"}, "Young's modulus": {"bar": "missed, with an error in a change of 21% (23% among films), against a bar of 11% and 64% for predicting no change", "least_change_taken_as_resolved": "26%"}, "refractive index": {"bar": "missed, with an error in a change of 4.1% among films, against a bar of 3.5% and 19% for predicting no change", "least_change_taken_as_resolved": "7%"}, "dielectric constant κ": {"bar": "missed, with an error in a change of 37% (45% among films), against a bar of 15% and 90% for predicting no change", "least_change_taken_as_resolved": "57%"}, "Tauc gap": {"bar": "missed, with an error in a change of 23%, against a bar of 9% and 39% for predicting no change", "least_change_taken_as_resolved": "26%"}, "mean bond length": {"bar": "missed, with an error in a change of 2.7% among films, against a bar of 2% and 22% for predicting no change", "least_change_taken_as_resolved": "4%"}, "mean coordination number": {"bar": "missed, with an error in a change of 13% (15% among films), against a bar of 10% and 69% for predicting no change", "least_change_taken_as_resolved": "17%"}}}, "atoms_in_the_cell": {"La": 7, "Nb": 17, "O": 71, "Ti": 9}, "density_g_per_cm3": 4.754, "youngs_modulus_gpa": 79.04, "mean_coordination": 5.939, "mean_bond_length_angstrom": 2.094, "formation_energy_ev_per_atom": -3.179, "static_dielectric_constant": 25.214, "refractive_index": 2.183, "tauc_gap_ev": 4.27, "bulk_modulus_gpa": 64.247, "shear_modulus_gpa": 30.519, "electronic_dielectric_constant": 4.541, "hse06_gap_between_levels_at_gamma_ev": 4.004, "failures": [], "structure_from_the_learned_potential": {"cubic_cell_side_angstrom": 11.325, "positions_angstrom": {"La": [[1.637, 8.232, 0.626], [11.018, 9.26, 6.996], [11.022, 0.519, 1.245], [4.552, 6.521, 8.74], [5.493, 9.867, 3.109], [8.278, 0.269, 5.637], [10.725, 5.052, 6.893]], "Nb": [[3.064, 3.918, 6.043], [10.306, 3.698, 10.83], [10.14, 2.949, 3.335], [0.758, 1.658, 6.242], [1.54, 0.091, 9.776], [1.811, 10.234, 3.745], [10.152, 7.291, 9.928], [6.518, 3.967, 10.737], [3.546, 9.89, 8.118], [4.464, 6.272, 0.936], [9.446, 9.56, 3.251], [8.043, 9.38, 0.085], [1.252, 5.455, 2.939], [7.539, 7.039, 5.827], [2.514, 3.163, 0.092], [7.013, 4.31, 3.221], [9.927, 1.609, 8.468]], "O": [[5.274, 5.123, 2.64], [2.685, 6.215, 1.893], [9.198, 7.734, 3.089], [5.188, 0.759, 8.389], [6.014, 2.163, 10.159], [9.25, 10.273, 1.319], [6.664, 2.514, 3.499], [5.708, 0.367, 1.755], [8.04, 1.793, 8.271], [9.074, 6.118, 5.639], [0.62, 7.113, 10.242], [3.746, 7.04, 4.746], [3.234, 8.161, 7.338], [0.088, 9.922, 2.766], [2.475, 1.92, 5.327], [7.242, 10.606, 7.828], [1.623, 3.644, 2.053], [5.459, 4.281, 9.017], [10.409, 3.558, 8.898], [8.253, 8.596, 6.629], [10.226, 1.463, 10.326], [3.579, 10.792, 4.388], [0.814, 1.224, 8.207], [6.43, 7.924, 4.488], [10.085, 5.434, 0.107], [9.756, 1.13, 3.409], [6.01, 5.833, 11.156], [0.71, 0.005, 5.528], [6.515, 5.4, 4.784], [6.702, 9.03, 1.136], [6.48, 6.963, 7.414], [1.426, 3.635, 6.868], [0.374, 2.869, 4.383], [9.887, 9.921, 5.012], [3.559, 2.273, 1.508], [8.734, 3.704, 4.238], [8.183, 5.333, 2.141], [8.278, 3.839, 10.453], [3.74, 4.577, 0.061], [7.784, 10.327, 3.641], [1.583, 9.968, 8.34], [10.68, 4.932, 2.824], [2.912, 4.196, 4.188], [7.503, 10.973, 10.511], [9.865, 11.297, 7.584], [5.226, 9.006, 8.66], [3.748, 7.389, 10.958], [3.293, 10.81, 9.894], [0.89, 3.936, 10.865], [9.331, 7.765, 0.402], [0.757, 7.032, 7.013], [10.174, 8.93, 9.147], [10.168, 2.826, 1.31], [4.279, 1.892, 3.781], [10.297, 2.345, 6.536], [5.946, 0.248, 5.308], [4.958, 7.568, 2.266], [2.738, 9.416, 2.414], [7.69, 8.294, 9.74], [3.481, 11.136, 6.832], [1.559, 8.837, 5.117], [3.372, 5.541, 6.883], [0.287, 6.944, 2.033], [3.186, 2.594, 9.628], [4.412, 2.743, 6.777], [0.638, 10.297, 10.915], [1.614, 0.79, 2.955], [9.64, 6.192, 8.55], [1.554, 1.375, 11.221], [1.19, 6.031, 4.693], [6.365, 3.357, 1.21]], "Ti": [[4.316, 0.842, 5.425], [2.183, 7.287, 5.932], [9.734, 6.373, 1.837], [6.862, 0.614, 9.103], [5.177, 6.613, 3.888], [7.049, 8.815, 8.169], [2.486, 2.39, 3.273], [4.715, 2.528, 8.723], [5.357, 1.971, 2.181]]}}, "structure_relaxed_by_dft": {"cubic_cell_side_angstrom": 11.289, "positions_angstrom": {"La": [[1.623, 8.215, 0.654], [10.928, 9.253, 6.958], [10.977, 0.517, 1.237], [4.542, 6.523, 8.737], [5.439, 9.819, 3.119], [8.258, 0.47, 5.454], [10.709, 5.044, 6.868]], "Nb": [[3.041, 3.935, 5.998], [10.271, 3.699, 10.8], [10.119, 2.96, 3.322], [0.761, 1.652, 6.228], [1.531, 0.076, 9.741], [1.79, 10.192, 3.755], [10.113, 7.278, 9.908], [6.491, 3.952, 10.694], [3.554, 9.884, 8.094], [4.458, 6.256, 0.953], [9.393, 9.545, 3.234], [8.001, 9.352, 0.072], [1.286, 5.391, 2.985], [7.54, 6.989, 5.818], [2.504, 3.158, 0.071], [6.985, 4.276, 3.221], [9.863, 1.632, 8.426]], "O": [[5.257, 5.094, 2.64], [2.683, 6.173, 1.911], [9.156, 7.706, 3.122], [5.161, 0.752, 8.3], [5.976, 2.151, 10.114], [9.21, 10.243, 1.304], [6.675, 2.458, 3.486], [5.645, 0.346, 1.73], [7.978, 1.822, 8.213], [9.05, 6.039, 5.583], [0.62, 7.088, 10.213], [3.712, 6.984, 4.739], [3.242, 8.139, 7.323], [0.078, 9.866, 2.762], [2.476, 1.938, 5.294], [7.255, 10.557, 7.752], [1.6, 3.628, 2.023], [5.466, 4.28, 8.961], [10.377, 3.543, 8.846], [8.311, 8.486, 6.666], [10.171, 1.445, 10.277], [3.548, 10.768, 4.385], [0.82, 1.218, 8.176], [6.412, 7.895, 4.51], [10.05, 5.425, 0.134], [9.736, 1.117, 3.375], [6.003, 5.819, 11.134], [0.729, 0.008, 5.46], [6.487, 5.352, 4.797], [6.675, 8.998, 1.141], [6.454, 6.937, 7.397], [1.423, 3.598, 6.854], [0.424, 2.843, 4.325], [9.802, 9.943, 4.988], [3.545, 2.281, 1.488], [8.714, 3.609, 4.285], [8.198, 5.263, 2.194], [8.259, 3.833, 10.419], [3.748, 4.57, 0.04], [7.73, 10.343, 3.577], [1.586, 9.92, 8.327], [10.668, 4.905, 2.854], [2.901, 4.195, 4.119], [7.46, 10.927, 10.447], [9.833, 0.024, 7.495], [5.235, 8.995, 8.631], [3.736, 7.387, 10.948], [3.302, 10.797, 9.864], [0.89, 3.955, 10.801], [9.324, 7.743, 0.436], [0.729, 7.045, 7.03], [10.108, 8.943, 9.156], [10.144, 2.826, 1.29], [4.268, 1.884, 3.766], [10.272, 2.358, 6.468], [5.929, 0.267, 5.303], [4.947, 7.54, 2.291], [2.739, 9.349, 2.44], [7.663, 8.199, 9.737], [3.413, 11.127, 6.803], [1.538, 8.795, 5.116], [3.325, 5.525, 6.9], [0.293, 6.908, 2.081], [3.183, 2.606, 9.566], [4.408, 2.777, 6.709], [0.645, 10.251, 10.908], [1.62, 0.767, 2.904], [9.593, 6.162, 8.548], [1.552, 1.383, 11.173], [1.188, 5.928, 4.773], [6.346, 3.346, 1.208]], "Ti": [[4.297, 0.859, 5.425], [2.165, 7.262, 5.957], [9.737, 6.377, 1.865], [6.836, 0.579, 9.006], [5.166, 6.579, 3.907], [7.064, 8.768, 8.152], [2.462, 2.365, 3.257], [4.717, 2.538, 8.668], [5.33, 1.954, 2.162]]}}, "run_times": ["melt and quench on the learned potential PET-MAD-S 1.6 (with VASP's single points, to correct its pressure), 6 runs (98 to 104 atoms): 8,110 to 8,867 s each on 4 vCPUs (AMD EPYC).", "r²SCAN+rVV10 relaxation in VASP, 6 runs (98 to 104 atoms): 389 to 2,774 s each on 16 vCPUs (AMD EPYC, Intel Xeon).", "r²SCAN response to a field in VASP, 4 runs (98 to 104 atoms): 3,684 to 5,912 s each on 16 vCPUs (AMD EPYC, Intel Xeon).", "r²SCAN response to a field in VASP (again, by damped steps, as the Born charges had missed their sum rule), 4 runs (98 to 104 atoms): 3,145 to 7,199 s each on 16 vCPUs (AMD EPYC, Intel Xeon).", "r²SCAN+rVV10 force constants in VASP, 4 runs (98 to 104 atoms): 823 to 1,535 s each on 16 vCPUs (AMD EPYC, Intel Xeon).", "r²SCAN+rVV10 elastic constants in VASP, 5 runs (98 to 104 atoms): 1,203 to 3,418 s each on 16 vCPUs (AMD EPYC, Intel Xeon).", "HSE06 levels in VASP, 4 runs (98 to 104 atoms): 333 to 599 s each on 16 vCPUs (AMD EPYC, Intel Xeon).", "r²SCAN optical spectrum in VASP, 4 runs (98 to 104 atoms): 897 to 1,058 s each on 16 vCPUs (AMD EPYC, Intel Xeon).", "r²SCAN+rVV10 elastic constants in VASP, with no result: 1,438 s on 16 vCPUs (Intel Xeon)."]}